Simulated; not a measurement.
{"material": "amorphous Ge₀.₈B₀.₂O₁.₉ on 4H-SiC", "family": "amorphous insulators on GaN and silicon carbide", "design": {"channel": "4H-SiC", "host": "Ge", "guest": "B", "share": 0.2, "nitrogen": 0}, "what": "one periodic stack of amorphous Ge₀.₈B₀.₂O₁.₉ and 4H-SiC(0001), with two interfaces", "formula": "B8C120Ge32H24O88Si120", "method": "Quenched from the melt with the learned potential PET-MAD, and partly relaxed in r²SCAN with the channel's inner planes held. The barriers use this stack's line-up, HSE06 edges for the channel, and dielectric-dependent PBE0 edges for the vibrating glass. The channel is two mirrored halves, whose backs are capped with hydrogen and face each other across a gap.", "check_against_measurements": {"summary": "Barriers for holes were compared with 18 photoemission values from three groups, mostly of simple oxides on GaN. A change of insulator within one group's values was 0.63 eV off, against 1.03 eV for predicting no change, but among the metal oxides alone it was hardly better than predicting no change. Barriers for electrons failed the same check (1.6 eV off, no better than no change), and oxynitrides, the interface's own dipole and the other properties are unchecked.", "properties": {"barrier for holes": {"bar": "missed, with an error in a change of 0.63 eV, where 0.5 was allowed and predicting no change gives 1.03", "least_change_taken_as_resolved": "0.65 eV"}}, "failed": {"barrier for electrons": "an error in a change of 1.63 eV, against a bar of 0.50 and 1.60 for predicting no change"}}, "known_limit": "Against 12 measured cases on GaN and SiC, ten of this method's conduction edges were within about 0.8 eV, as often high as low. MgO's was about 3 eV too low, and that of an oxide of Al and Ti 1.5 eV too high. So a change in the barrier for electrons between insulators was no better than predicting none.", "caveats": ["By our own rule, a cell is partly crystallised if its cations' strongest Bragg peak is over half a perfect crystal's. Glassy ones have 0.15 to 0.4 of it, and some lie between.", "The hybrid's gaps of these glasses can miss those of real films by about 2 eV either way. Silica's is 9.9 eV against a measured 8.9 (Afanas'ev and Stesmans, 2000), and MgO's barriers on GaN are 2.3 eV for holes and 0.1 for electrons, against a measured 1.2 and 2.8 (Supardan and colleagues, 2019)."], "quench_ps": 13.8, "partly_crystallised": false, "strongest_bragg_peak_of_the_cations": 0.194, "barriers_ev": {"electrons": 1.485, "holes": 2.707}, "r2scan_gap_at_one_k_point_ev": 0.041, "largest_force_left_ev_angstrom": 0.496, "structure_from_learned_potential": {"lattice_angstrom": [[9.228, 5.328, 0.0], [-9.228, 5.328, 0.0], [0.0, 0.0, 47.588]], "sites_fractional": [["Si", 0.0033, 0.5076, 0.5742], ["Si", 0.1706, 0.8399, 0.5758], ["Si", 0.0047, 0.0046, 0.5773], ["Si", 0.1671, 0.34, 0.5757], ["Si", 0.332, 0.6686, 0.5752], ["Si", 0.3313, 0.1659, 0.5767], ["Si", 0.4986, 0.5029, 0.5772], ["Si", 0.6613, 0.8347, 0.577], ["Si", 0.499, 0.0008, 0.5757], ["Si", 0.6759, 0.3369, 0.5775], ["Si", 0.8343, 0.6738, 0.5761], ["Si", 0.8328, 0.1694, 0.5769], ["C", 0.1686, 0.6725, 0.5615], ["C", 0.3353, 0.0039, 0.5616], ["C", 0.1674, 0.1723, 0.5626], ["C", 0.3348, 0.503, 0.5619], ["C", 0.4979, 0.8343, 0.5617], ["C", 0.5037, 0.3358, 0.5649], ["C", 0.6649, 0.6687, 0.563], ["C", 0.8342, 0.0019, 0.5642], ["C", 0.6675, 0.1685, 0.5626], ["C", 0.8351, 0.506, 0.5625], ["C", 0.0019, 0.8377, 0.5624], ["C", 0.9986, 0.3361, 0.5621], ["Si", 0.1672, 0.6681, 0.5227], ["Si", 0.3337, 0.0006, 0.523], ["Si", 0.1665, 0.1674, 0.5235], ["Si", 0.3339, 0.5005, 0.523], ["Si", 0.4995, 0.8333, 0.523], ["Si", 0.5008, 0.3336, 0.5243], ["Si", 0.666, 0.667, 0.5236], ["Si", 0.8335, 0.0003, 0.5241], ["Si", 0.6667, 0.167, 0.5234], ["Si", 0.8333, 0.501, 0.5232], ["Si", 0.0003, 0.8342, 0.5233], ["Si", 0.9994, 0.3331, 0.5231], ["C", 0.1667, 0.5, 0.5098], ["C", 0.3333, 0.8333, 0.5098], ["C", 0.1667, 1.0, 0.5098], ["C", 0.3333, 0.3333, 0.5098], ["C", 0.5, 0.6667, 0.5098], ["C", 0.5, 0.1667, 0.5098], ["C", 0.6667, 0.5, 0.5098], ["C", 0.8333, 0.8333, 0.5098], ["C", 0.6667, 1.0, 0.5098], ["C", 0.8333, 0.3333, 0.5098], ["C", 0.0, 0.6667, 0.5098], ["C", 0.0, 0.1667, 0.5098], ["Si", 0.1667, 0.5, 0.47], ["Si", 0.3333, 0.8333, 0.47], ["Si", 0.1667, 1.0, 0.47], ["Si", 0.3333, 0.3333, 0.47], ["Si", 0.5, 0.6667, 0.47], ["Si", 0.5, 0.1667, 0.47], ["Si", 0.6667, 0.5, 0.47], ["Si", 0.8333, 0.8333, 0.47], ["Si", 0.6667, 1.0, 0.47], ["Si", 0.8333, 0.3333, 0.47], ["Si", 0.0, 0.6667, 0.47], ["Si", 0.0, 0.1667, 0.47], ["C", 0.1667, 0.6667, 0.4568], ["C", 0.3333, 0.0, 0.4568], ["C", 0.1667, 0.1667, 0.4568], ["C", 0.3333, 0.5, 0.4568], ["C", 0.5, 0.8333, 0.4568], ["C", 0.5, 0.3333, 0.4568], ["C", 0.6667, 0.6667, 0.4568], ["C", 0.8333, 0.0, 0.4568], ["C", 0.6667, 0.1667, 0.4568], ["C", 0.8333, 0.5, 0.4568], ["C", 0.0, 0.8333, 0.4568], ["C", 0.0, 0.3333, 0.4568], ["Si", 0.1667, 0.6667, 0.4171], ["Si", 0.3333, 0.0, 0.4171], ["Si", 0.1667, 0.1667, 0.4171], ["Si", 0.3333, 0.5, 0.4171], ["Si", 0.5, 0.8333, 0.4171], ["Si", 0.5, 0.3333, 0.4171], ["Si", 0.6667, 0.6667, 0.4171], ["Si", 0.8333, 0.0, 0.4171], ["Si", 0.6667, 0.1667, 0.4171], ["Si", 0.8333, 0.5, 0.4171], ["Si", 0.0, 0.8333, 0.4171], ["Si", 0.0, 0.3333, 0.4171], ["C", 1.0, 0.5, 0.404], ["C", 0.1667, 0.8333, 0.404], ["C", 0.0, 0.0, 0.404], ["C", 0.1667, 0.3333, 0.404], ["C", 0.3333, 0.6667, 0.404], ["C", 0.3333, 0.1667, 0.404], ["C", 0.5, 0.5, 0.404], ["C", 0.6667, 0.8333, 0.404], ["C", 0.5, 1.0, 0.404], ["C", 0.6667, 0.3333, 0.404], ["C", 0.8333, 0.6667, 0.404], ["C", 0.8333, 0.1667, 0.404], ["Si", 1.0, 0.5, 0.3642], ["Si", 0.1667, 0.8333, 0.3642], ["Si", 0.0, 0.0, 0.3642], ["Si", 0.1667, 0.3333, 0.3642], ["Si", 0.3333, 0.6667, 0.3642], ["Si", 0.3333, 0.1667, 0.3642], ["Si", 0.5, 0.5, 0.3642], ["Si", 0.6667, 0.8333, 0.3642], ["Si", 0.5, 1.0, 0.3642], ["Si", 0.6667, 0.3333, 0.3642], ["Si", 0.8333, 0.6667, 0.3642], ["Si", 0.8333, 0.1667, 0.3642], ["C", 0.1667, 0.6667, 0.351], ["C", 0.3333, 0.0, 0.351], ["C", 0.1667, 0.1667, 0.351], ["C", 0.3333, 0.5, 0.351], ["C", 0.5, 0.8333, 0.351], ["C", 0.5, 0.3333, 0.351], ["C", 0.6667, 0.6667, 0.351], ["C", 0.8333, 0.0, 0.351], ["C", 0.6667, 0.1667, 0.351], ["C", 0.8333, 0.5, 0.351], ["C", 0.0, 0.8333, 0.351], ["C", 0.0, 0.3333, 0.351], ["H", 0.1667, 0.6667, 0.3285], ["H", 0.3333, 0.0, 0.3285], ["H", 0.1667, 0.1667, 0.3285], ["H", 0.3333, 0.5, 0.3285], ["H", 0.5, 0.8333, 0.3285], ["H", 0.5, 0.3333, 0.3285], ["H", 0.6667, 0.6667, 0.3285], ["H", 0.8333, 0.0, 0.3285], ["H", 0.6667, 0.1667, 0.3285], ["H", 0.8333, 0.5, 0.3285], ["H", 0.0, 0.8333, 0.3285], ["H", 0.0, 0.3333, 0.3285], ["Si", 0.9989, 0.4987, 0.0004], ["Si", 0.1661, 0.8305, 0.9991], ["Si", 0.0044, 0.0065, 0.9982], ["Si", 0.167, 0.3372, 0.002], ["Si", 0.3296, 0.6717, 0.9994], ["Si", 0.3311, 0.1688, 0.0016], ["Si", 0.5006, 0.505, 0.0014], ["Si", 0.663, 0.8365, 0.9995], ["Si", 0.5009, 0.0012, 0.0001], ["Si", 0.6529, 0.3264, 0.9967], ["Si", 0.8236, 0.6642, 0.9979], ["Si", 0.8354, 0.1718, 0.0006], ["C", 0.1628, 0.6658, 0.014], ["C", 0.3324, 0.0004, 0.0128], ["C", 0.1654, 0.169, 0.0143], ["C", 0.3334, 0.505, 0.013], ["C", 0.4982, 0.8348, 0.0137], ["C", 0.4979, 0.3355, 0.0137], ["C", 0.6661, 0.6718, 0.0137], ["C", 0.8342, 0.002, 0.012], ["C", 0.666, 0.1695, 0.0127], ["C", 0.8266, 0.497, 0.0106], ["C", 0.9965, 0.8329, 0.0105], ["C", 0.0004, 0.3353, 0.0147], ["Si", 0.1661, 0.6666, 0.053], ["Si", 0.3332, 0.9996, 0.0526], ["Si", 0.166, 0.1667, 0.0533], ["Si", 0.3335, 0.5013, 0.0529], ["Si", 0.4997, 0.8335, 0.0529], ["Si", 0.5004, 0.3337, 0.053], ["Si", 0.6671, 0.6681, 0.0529], ["Si", 0.8336, 0.0001, 0.0523], ["Si", 0.6665, 0.1677, 0.0524], ["Si", 0.8315, 0.4991, 0.0516], ["Si", 0.9989, 0.8329, 0.0517], ["Si", 0.0, 0.3337, 0.0535], ["C", 0.1667, 0.5, 0.066], ["C", 0.3333, 0.8333, 0.066], ["C", 0.1667, 1.0, 0.066], ["C", 0.3333, 0.3333, 0.066], ["C", 0.5, 0.6667, 0.066], ["C", 0.5, 0.1667, 0.066], ["C", 0.6667, 0.5, 0.066], ["C", 0.8333, 0.8333, 0.066], ["C", 0.6667, 1.0, 0.066], ["C", 0.8333, 0.3333, 0.066], ["C", 0.0, 0.6667, 0.066], ["C", 0.0, 0.1667, 0.066], ["Si", 0.1667, 0.5, 0.1058], ["Si", 0.3333, 0.8333, 0.1058], ["Si", 0.1667, 1.0, 0.1058], ["Si", 0.3333, 0.3333, 0.1058], ["Si", 0.5, 0.6667, 0.1058], ["Si", 0.5, 0.1667, 0.1058], ["Si", 0.6667, 0.5, 0.1058], ["Si", 0.8333, 0.8333, 0.1058], ["Si", 0.6667, 1.0, 0.1058], ["Si", 0.8333, 0.3333, 0.1058], ["Si", 0.0, 0.6667, 0.1058], ["Si", 0.0, 0.1667, 0.1058], ["C", 0.1667, 0.6667, 0.1191], ["C", 0.3333, 0.0, 0.1191], ["C", 0.1667, 0.1667, 0.1191], ["C", 0.3333, 0.5, 0.1191], ["C", 0.5, 0.8333, 0.1191], ["C", 0.5, 0.3333, 0.1191], ["C", 0.6667, 0.6667, 0.1191], ["C", 0.8333, 0.0, 0.1191], ["C", 0.6667, 0.1667, 0.1191], ["C", 0.8333, 0.5, 0.1191], ["C", 0.0, 0.8333, 0.1191], ["C", 0.0, 0.3333, 0.1191], ["Si", 0.1667, 0.6667, 0.1587], ["Si", 0.3333, 0.0, 0.1587], ["Si", 0.1667, 0.1667, 0.1587], ["Si", 0.3333, 0.5, 0.1587], ["Si", 0.5, 0.8333, 0.1587], ["Si", 0.5, 0.3333, 0.1587], ["Si", 0.6667, 0.6667, 0.1587], ["Si", 0.8333, 0.0, 0.1587], ["Si", 0.6667, 0.1667, 0.1587], ["Si", 0.8333, 0.5, 0.1587], ["Si", 0.0, 0.8333, 0.1587], ["Si", 0.0, 0.3333, 0.1587], ["C", 1.0, 0.5, 0.1718], ["C", 0.1667, 0.8333, 0.1718], ["C", 0.0, 0.0, 0.1718], ["C", 0.1667, 0.3333, 0.1718], ["C", 0.3333, 0.6667, 0.1718], ["C", 0.3333, 0.1667, 0.1718], ["C", 0.5, 0.5, 0.1718], ["C", 0.6667, 0.8333, 0.1718], ["C", 0.5, 1.0, 0.1718], ["C", 0.6667, 0.3333, 0.1718], ["C", 0.8333, 0.6667, 0.1718], ["C", 0.8333, 0.1667, 0.1718], ["Si", 1.0, 0.5, 0.2116], ["Si", 0.1667, 0.8333, 0.2116], ["Si", 0.0, 0.0, 0.2116], ["Si", 0.1667, 0.3333, 0.2116], ["Si", 0.3333, 0.6667, 0.2116], ["Si", 0.3333, 0.1667, 0.2116], ["Si", 0.5, 0.5, 0.2116], ["Si", 0.6667, 0.8333, 0.2116], ["Si", 0.5, 1.0, 0.2116], ["Si", 0.6667, 0.3333, 0.2116], ["Si", 0.8333, 0.6667, 0.2116], ["Si", 0.8333, 0.1667, 0.2116], ["C", 0.1667, 0.6667, 0.2249], ["C", 0.3333, 0.0, 0.2249], ["C", 0.1667, 0.1667, 0.2249], ["C", 0.3333, 0.5, 0.2249], ["C", 0.5, 0.8333, 0.2249], ["C", 0.5, 0.3333, 0.2249], ["C", 0.6667, 0.6667, 0.2249], ["C", 0.8333, 0.0, 0.2249], ["C", 0.6667, 0.1667, 0.2249], ["C", 0.8333, 0.5, 0.2249], ["C", 0.0, 0.8333, 0.2249], ["C", 0.0, 0.3333, 0.2249], ["H", 0.1667, 0.6667, 0.2474], ["H", 0.3333, 0.0, 0.2474], ["H", 0.1667, 0.1667, 0.2474], ["H", 0.3333, 0.5, 0.2474], ["H", 0.5, 0.8333, 0.2474], ["H", 0.5, 0.3333, 0.2474], ["H", 0.6667, 0.6667, 0.2474], ["H", 0.8333, 0.0, 0.2474], ["H", 0.6667, 0.1667, 0.2474], ["H", 0.8333, 0.5, 0.2474], ["H", 0.0, 0.8333, 0.2474], ["H", 0.0, 0.3333, 0.2474], ["O", 0.6536, 0.7635, 0.9048], ["Ge", 0.8994, 0.3287, 0.8816], ["O", 0.6452, 0.4202, 0.7075], ["Ge", 0.5337, 0.6943, 0.8758], ["Ge", 0.207, 0.5986, 0.8858], ["B", 0.6453, 0.5535, 0.9523], ["B", 0.636, 0.7335, 0.6753], ["O", 0.9517, 0.3556, 0.7638], ["O", 0.7956, 0.731, 0.7675], ["O", 0.0361, 0.8479, 0.6534], ["Ge", 0.5719, 0.2431, 0.8662], ["O", 0.0604, 0.4636, 0.867], ["O", 0.7102, 0.0407, 0.9204], ["O", 0.2914, 0.874, 0.7583], ["O", 0.7607, 0.3323, 0.863], ["Ge", 0.3569, 0.9824, 0.8296], ["B", 0.6109, 0.8595, 0.7212], ["Ge", 0.2112, 0.7573, 0.7873], ["O", 0.0001, 0.6692, 0.7391], ["O", 0.5184, 0.5148, 0.9672], ["O", 0.2653, 0.7639, 0.8697], ["O", 0.885, 0.3502, 0.9176], ["O", 0.3222, 0.8137, 0.8171], ["Ge", 0.0737, 0.0128, 0.7242], ["O", 0.0968, 0.1404, 0.6992], ["O", 0.5288, 0.4848, 0.741], ["O", 0.5254, 0.557, 0.801], ["O", 0.009, 0.4864, 0.9663], ["O", 0.7632, 0.7952, 0.6613], ["O", 0.1673, 0.9326, 0.7097], ["Ge", 0.6725, 0.39, 0.6724], ["O", 0.0219, 0.006, 0.6111], ["O", 0.9961, 0.3799, 0.6508], ["B", 0.7942, 0.7916, 0.9012], ["Ge", 0.8729, 0.7346, 0.8537], ["O", 0.0413, 0.7349, 0.7952], ["O", 0.6555, 0.8411, 0.9649], ["O", 0.6547, 0.8144, 0.7446], ["O", 0.8891, 0.897, 0.7281], ["O", 0.4112, 0.2901, 0.7871], ["O", 0.2457, 0.3873, 0.7651], ["Ge", 0.9057, 0.654, 0.7695], ["Ge", 0.5763, 0.9177, 0.943], ["O", 0.5598, 0.9552, 0.7237], ["Ge", 0.4995, 0.3002, 0.9319], ["O", 0.6143, 0.3043, 0.9626], ["O", 0.2105, 0.604, 0.7756], ["O", 0.3116, 0.1474, 0.6098], ["Ge", 0.1808, 0.1923, 0.9478], ["Ge", 0.15, 0.4958, 0.629], ["B", 0.7268, 0.9063, 0.8404], ["O", 0.7189, 0.2588, 0.6641], ["O", 0.5133, 0.3367, 0.6537], ["O", 0.2774, 0.7301, 0.7113], ["O", 0.1796, 0.8539, 0.6094], ["O", 0.3166, 0.6602, 0.6093], ["O", 0.6213, 0.4888, 0.9266], ["O", 0.0387, 0.6173, 0.6865], ["O", 0.6152, 0.8132, 0.6953], ["Ge", 0.2526, 0.7654, 0.9391], ["Ge", 0.1646, 0.9901, 0.6301], ["O", 0.8885, 0.1595, 0.8758], ["O", 0.1513, 0.5971, 0.9203], ["Ge", 0.1244, 0.7553, 0.7122], ["O", 0.1632, 0.3358, 0.9669], ["O", 0.2587, 0.5846, 0.6588], ["O", 0.8273, 0.6832, 0.6095], ["Ge", 0.4791, 0.9871, 0.7519], ["O", 0.2713, 0.3456, 0.658], ["Ge", 0.8766, 0.0743, 0.908], ["Ge", 0.1952, 0.874, 0.8807], ["Ge", 0.449, 0.4536, 0.646], ["Ge", 0.1735, 0.5673, 0.6908], ["O", 0.3833, 0.2924, 0.709], ["O", 0.0608, 0.8254, 0.8544], ["O", 0.8061, 0.55, 0.6579], ["O", 0.5908, 0.8437, 0.8526], ["O", 0.7817, 0.277, 0.8012], ["O", 0.5348, 0.2171, 0.9022], ["Ge", 0.8278, 0.3076, 0.6335], ["Ge", 0.676, 0.0994, 0.8101], ["O", 0.827, 0.866, 0.8449], ["O", 0.7819, 0.6418, 0.9637], ["O", 0.1371, 0.4354, 0.7168], ["O", 0.1701, 0.8188, 0.9655], ["O", 0.8505, 0.1878, 0.9666], ["O", 0.2667, 0.0773, 0.6608], ["Ge", 0.9806, 0.3349, 0.9463], ["O", 0.8055, 0.4683, 0.7752], ["O", 0.3174, 0.2606, 0.9213], ["O", 0.712, 0.3453, 0.6108], ["O", 0.7714, 0.0204, 0.8222], ["O", 0.3551, 0.5732, 0.8834], ["O", 0.2739, 0.0239, 0.803], ["O", 0.7894, 0.5942, 0.8287], ["O", 0.4258, 0.8357, 0.921], ["Ge", 0.4272, 0.4446, 0.7721], ["O", 0.8274, 0.6949, 0.8895], ["O", 0.3263, 0.0362, 0.8627], ["O", 0.5106, 0.0031, 0.9659], ["O", 0.1518, 0.0779, 0.7572], ["O", 0.1914, 0.8768, 0.9164], ["O", 0.4906, 0.5088, 0.6112], ["O", 0.3267, 0.6858, 0.9658], ["B", 0.5157, 0.3951, 0.7187], ["O", 0.525, 0.5961, 0.6703], ["Ge", 0.5954, 0.503, 0.8293], ["Ge", 0.5069, 0.8577, 0.6329], ["B", 0.7825, 0.814, 0.747], ["O", 0.4629, 0.1416, 0.749], ["O", 0.8319, 0.1752, 0.6111], ["Ge", 0.8617, 0.7226, 0.6454], ["O", 0.5677, 0.9919, 0.783], ["O", 0.3235, 0.1781, 0.9675], ["O", 0.1697, 0.3631, 0.6092], ["O", 0.5771, 0.5759, 0.8601], ["O", 0.6373, 0.831, 0.6102], ["O", 0.9075, 0.9292, 0.9069], ["O", 0.4976, 0.991, 0.6093], ["B", 0.8518, 0.3706, 0.7794], ["Ge", 0.3192, 0.122, 0.7714], ["O", 0.5141, 0.3201, 0.8403], ["Ge", 0.2617, 0.2104, 0.6806], ["Ge", 0.1346, 0.4537, 0.7535], ["O", 0.0149, 0.516, 0.6082], ["O", 0.0319, 0.0337, 0.9639], ["O", 0.0372, 0.2168, 0.9251], ["O", 0.5504, 0.0946, 0.8367]]}, "structure_after_r2scan": {"lattice_angstrom": [[9.228, 5.328, 0.0], [-9.228, 5.328, 0.0], [0.0, 0.0, 47.588]], "sites_fractional": [["Si", 0.0031, 0.5034, 0.5747], ["Si", 0.1709, 0.8373, 0.576], ["Si", 0.0068, 0.0031, 0.5778], ["Si", 0.1701, 0.3374, 0.5755], ["Si", 0.333, 0.6674, 0.5752], ["Si", 0.3334, 0.1649, 0.5772], ["Si", 0.4994, 0.5006, 0.5787], ["Si", 0.6649, 0.8359, 0.5773], ["Si", 0.5024, 0.0017, 0.5762], ["Si", 0.6783, 0.337, 0.578], ["Si", 0.8359, 0.6723, 0.5767], ["Si", 0.8375, 0.1698, 0.577], ["C", 0.1671, 0.6687, 0.5621], ["C", 0.3356, 0.0009, 0.5619], ["C", 0.1675, 0.1691, 0.5626], ["C", 0.3363, 0.5012, 0.5622], ["C", 0.4983, 0.8328, 0.562], ["C", 0.5038, 0.3337, 0.5654], ["C", 0.6645, 0.6665, 0.5639], ["C", 0.8352, 0.0004, 0.5642], ["C", 0.6689, 0.167, 0.5628], ["C", 0.8358, 0.5041, 0.5626], ["C", 0.0013, 0.835, 0.5625], ["C", 0.0006, 0.3341, 0.5619], ["Si", 0.1671, 0.6677, 0.5228], ["Si", 0.3344, 0.0008, 0.523], ["Si", 0.1672, 0.1674, 0.5233], ["Si", 0.3349, 0.5008, 0.5231], ["Si", 0.5001, 0.8335, 0.523], ["Si", 0.5013, 0.3339, 0.5244], ["Si", 0.6661, 0.6668, 0.5239], ["Si", 0.8344, 0.0006, 0.524], ["Si", 0.6674, 0.1673, 0.5234], ["Si", 0.8341, 0.5013, 0.5233], ["Si", 0.0007, 0.8341, 0.5233], ["Si", 0.0003, 0.3334, 0.5229], ["C", 0.1667, 0.5, 0.5098], ["C", 0.3333, 0.8333, 0.5098], ["C", 0.1667, 1.0, 0.5098], ["C", 0.3333, 0.3333, 0.5098], ["C", 0.5, 0.6667, 0.5098], ["C", 0.5, 0.1667, 0.5098], ["C", 0.6667, 0.5, 0.5098], ["C", 0.8333, 0.8333, 0.5098], ["C", 0.6667, 1.0, 0.5098], ["C", 0.8333, 0.3333, 0.5098], ["C", 0.0, 0.6667, 0.5098], ["C", 0.0, 0.1667, 0.5098], ["Si", 0.1667, 0.5, 0.47], ["Si", 0.3333, 0.8333, 0.47], ["Si", 0.1667, 1.0, 0.47], ["Si", 0.3333, 0.3333, 0.47], ["Si", 0.5, 0.6667, 0.47], ["Si", 0.5, 0.1667, 0.47], ["Si", 0.6667, 0.5, 0.47], ["Si", 0.8333, 0.8333, 0.47], ["Si", 0.6667, 1.0, 0.47], ["Si", 0.8333, 0.3333, 0.47], ["Si", 0.0, 0.6667, 0.47], ["Si", 0.0, 0.1667, 0.47], ["C", 0.1667, 0.6667, 0.4568], ["C", 0.3333, 0.0, 0.4568], ["C", 0.1667, 0.1667, 0.4568], ["C", 0.3333, 0.5, 0.4568], ["C", 0.5, 0.8333, 0.4568], ["C", 0.5, 0.3333, 0.4568], ["C", 0.6667, 0.6667, 0.4568], ["C", 0.8333, 0.0, 0.4568], ["C", 0.6667, 0.1667, 0.4568], ["C", 0.8333, 0.5, 0.4568], ["C", 0.0, 0.8333, 0.4568], ["C", 0.0, 0.3333, 0.4568], ["Si", 0.1667, 0.6667, 0.4171], ["Si", 0.3333, 0.0, 0.4171], ["Si", 0.1667, 0.1667, 0.4171], ["Si", 0.3333, 0.5, 0.4171], ["Si", 0.5, 0.8333, 0.4171], ["Si", 0.5, 0.3333, 0.4171], ["Si", 0.6667, 0.6667, 0.4171], ["Si", 0.8333, 0.0, 0.4171], ["Si", 0.6667, 0.1667, 0.4171], ["Si", 0.8333, 0.5, 0.4171], ["Si", 0.0, 0.8333, 0.4171], ["Si", 0.0, 0.3333, 0.4171], ["C", 1.0, 0.5, 0.404], ["C", 0.1667, 0.8333, 0.404], ["C", 0.0, 0.0, 0.404], ["C", 0.1667, 0.3333, 0.404], ["C", 0.3333, 0.6667, 0.404], ["C", 0.3333, 0.1667, 0.404], ["C", 0.5, 0.5, 0.404], ["C", 0.6667, 0.8333, 0.404], ["C", 0.5, 1.0, 0.404], ["C", 0.6667, 0.3333, 0.404], ["C", 0.8333, 0.6667, 0.404], ["C", 0.8333, 0.1667, 0.404], ["Si", 1.0, 0.5, 0.3642], ["Si", 0.1667, 0.8333, 0.3642], ["Si", 0.0, 0.0, 0.3642], ["Si", 0.1667, 0.3333, 0.3642], ["Si", 0.3333, 0.6667, 0.3642], ["Si", 0.3333, 0.1667, 0.3642], ["Si", 0.5, 0.5, 0.3642], ["Si", 0.6667, 0.8333, 0.3642], ["Si", 0.5, 1.0, 0.3642], ["Si", 0.6667, 0.3333, 0.3642], ["Si", 0.8333, 0.6667, 0.3642], ["Si", 0.8333, 0.1667, 0.3642], ["C", 0.1667, 0.6667, 0.351], ["C", 0.3333, 0.0, 0.351], ["C", 0.1667, 0.1667, 0.351], ["C", 0.3333, 0.5, 0.351], ["C", 0.5, 0.8333, 0.351], ["C", 0.5, 0.3333, 0.351], ["C", 0.6667, 0.6667, 0.351], ["C", 0.8333, 0.0, 0.351], ["C", 0.6667, 0.1667, 0.351], ["C", 0.8333, 0.5, 0.351], ["C", 0.0, 0.8333, 0.351], ["C", 0.0, 0.3333, 0.351], ["H", 0.1667, 0.6667, 0.3285], ["H", 0.3333, 0.0, 0.3285], ["H", 0.1667, 0.1667, 0.3285], ["H", 0.3333, 0.5, 0.3285], ["H", 0.5, 0.8333, 0.3285], ["H", 0.5, 0.3333, 0.3285], ["H", 0.6667, 0.6667, 0.3285], ["H", 0.8333, 0.0, 0.3285], ["H", 0.6667, 0.1667, 0.3285], ["H", 0.8333, 0.5, 0.3285], ["H", 0.0, 0.8333, 0.3285], ["H", 0.0, 0.3333, 0.3285], ["Si", 0.0, 0.4976, 0.9999], ["Si", 0.1697, 0.8284, 0.9985], ["Si", 0.0048, 0.003, 0.9983], ["Si", 0.1681, 0.334, 0.0019], ["Si", 0.33, 0.6653, 0.0011], ["Si", 0.3306, 0.1651, 0.0021], ["Si", 0.5012, 0.5011, 0.0014], ["Si", 0.6623, 0.8317, 1.0], ["Si", 0.5015, 0.9979, 0.0001], ["Si", 0.6529, 0.3222, 0.9963], ["Si", 0.8242, 0.6611, 0.9978], ["Si", 0.8396, 0.1725, 0.9991], ["C", 0.1628, 0.6632, 0.0142], ["C", 0.3331, 0.9977, 0.013], ["C", 0.1646, 0.1658, 0.0145], ["C", 0.3342, 0.4999, 0.0136], ["C", 0.4977, 0.8313, 0.0141], ["C", 0.4982, 0.3319, 0.0137], ["C", 0.6664, 0.6681, 0.0139], ["C", 0.8338, 0.9998, 0.0115], ["C", 0.6677, 0.1665, 0.0121], ["C", 0.8269, 0.4939, 0.0103], ["C", 0.9978, 0.8295, 0.0101], ["C", 0.002, 0.3343, 0.0143], ["Si", 0.166, 0.6664, 0.053], ["Si", 0.3335, 0.9992, 0.0526], ["Si", 0.1661, 0.1665, 0.0533], ["Si", 0.3338, 0.5002, 0.0531], ["Si", 0.4999, 0.8333, 0.0531], ["Si", 0.5007, 0.3334, 0.0529], ["Si", 0.6672, 0.6676, 0.0529], ["Si", 0.8339, 0.0003, 0.052], ["Si", 0.6674, 0.1676, 0.0521], ["Si", 0.8317, 0.4985, 0.0515], ["Si", 0.9995, 0.8324, 0.0515], ["Si", 0.0005, 0.3338, 0.0532], ["C", 0.1667, 0.5, 0.066], ["C", 0.3333, 0.8333, 0.066], ["C", 0.1667, 1.0, 0.066], ["C", 0.3333, 0.3333, 0.066], ["C", 0.5, 0.6667, 0.066], ["C", 0.5, 0.1667, 0.066], ["C", 0.6667, 0.5, 0.066], ["C", 0.8333, 0.8333, 0.066], ["C", 0.6667, 1.0, 0.066], ["C", 0.8333, 0.3333, 0.066], ["C", 0.0, 0.6667, 0.066], ["C", 0.0, 0.1667, 0.066], ["Si", 0.1667, 0.5, 0.1058], ["Si", 0.3333, 0.8333, 0.1058], ["Si", 0.1667, 1.0, 0.1058], ["Si", 0.3333, 0.3333, 0.1058], ["Si", 0.5, 0.6667, 0.1058], ["Si", 0.5, 0.1667, 0.1058], ["Si", 0.6667, 0.5, 0.1058], ["Si", 0.8333, 0.8333, 0.1058], ["Si", 0.6667, 1.0, 0.1058], ["Si", 0.8333, 0.3333, 0.1058], ["Si", 0.0, 0.6667, 0.1058], ["Si", 0.0, 0.1667, 0.1058], ["C", 0.1667, 0.6667, 0.1191], ["C", 0.3333, 0.0, 0.1191], ["C", 0.1667, 0.1667, 0.1191], ["C", 0.3333, 0.5, 0.1191], ["C", 0.5, 0.8333, 0.1191], ["C", 0.5, 0.3333, 0.1191], ["C", 0.6667, 0.6667, 0.1191], ["C", 0.8333, 0.0, 0.1191], ["C", 0.6667, 0.1667, 0.1191], ["C", 0.8333, 0.5, 0.1191], ["C", 0.0, 0.8333, 0.1191], ["C", 0.0, 0.3333, 0.1191], ["Si", 0.1667, 0.6667, 0.1587], ["Si", 0.3333, 0.0, 0.1587], ["Si", 0.1667, 0.1667, 0.1587], ["Si", 0.3333, 0.5, 0.1587], ["Si", 0.5, 0.8333, 0.1587], ["Si", 0.5, 0.3333, 0.1587], ["Si", 0.6667, 0.6667, 0.1587], ["Si", 0.8333, 0.0, 0.1587], ["Si", 0.6667, 0.1667, 0.1587], ["Si", 0.8333, 0.5, 0.1587], ["Si", 0.0, 0.8333, 0.1587], ["Si", 0.0, 0.3333, 0.1587], ["C", 1.0, 0.5, 0.1718], ["C", 0.1667, 0.8333, 0.1718], ["C", 0.0, 0.0, 0.1718], ["C", 0.1667, 0.3333, 0.1718], ["C", 0.3333, 0.6667, 0.1718], ["C", 0.3333, 0.1667, 0.1718], ["C", 0.5, 0.5, 0.1718], ["C", 0.6667, 0.8333, 0.1718], ["C", 0.5, 1.0, 0.1718], ["C", 0.6667, 0.3333, 0.1718], ["C", 0.8333, 0.6667, 0.1718], ["C", 0.8333, 0.1667, 0.1718], ["Si", 1.0, 0.5, 0.2116], ["Si", 0.1667, 0.8333, 0.2116], ["Si", 0.0, 0.0, 0.2116], ["Si", 0.1667, 0.3333, 0.2116], ["Si", 0.3333, 0.6667, 0.2116], ["Si", 0.3333, 0.1667, 0.2116], ["Si", 0.5, 0.5, 0.2116], ["Si", 0.6667, 0.8333, 0.2116], ["Si", 0.5, 1.0, 0.2116], ["Si", 0.6667, 0.3333, 0.2116], ["Si", 0.8333, 0.6667, 0.2116], ["Si", 0.8333, 0.1667, 0.2116], ["C", 0.1667, 0.6667, 0.2249], ["C", 0.3333, 0.0, 0.2249], ["C", 0.1667, 0.1667, 0.2249], ["C", 0.3333, 0.5, 0.2249], ["C", 0.5, 0.8333, 0.2249], ["C", 0.5, 0.3333, 0.2249], ["C", 0.6667, 0.6667, 0.2249], ["C", 0.8333, 0.0, 0.2249], ["C", 0.6667, 0.1667, 0.2249], ["C", 0.8333, 0.5, 0.2249], ["C", 0.0, 0.8333, 0.2249], ["C", 0.0, 0.3333, 0.2249], ["H", 0.1667, 0.6667, 0.2474], ["H", 0.3333, 0.0, 0.2474], ["H", 0.1667, 0.1667, 0.2474], ["H", 0.3333, 0.5, 0.2474], ["H", 0.5, 0.8333, 0.2474], ["H", 0.5, 0.3333, 0.2474], ["H", 0.6667, 0.6667, 0.2474], ["H", 0.8333, 0.0, 0.2474], ["H", 0.6667, 0.1667, 0.2474], ["H", 0.8333, 0.5, 0.2474], ["H", 0.0, 0.8333, 0.2474], ["H", 0.0, 0.3333, 0.2474], ["O", 0.665, 0.7393, 0.9043], ["Ge", 0.9054, 0.285, 0.882], ["O", 0.6638, 0.3897, 0.7078], ["Ge", 0.5479, 0.6563, 0.8758], ["Ge", 0.2191, 0.525, 0.8887], ["B", 0.645, 0.5472, 0.9524], ["B", 0.6335, 0.7127, 0.6768], ["O", 0.9691, 0.3308, 0.7634], ["O", 0.806, 0.6954, 0.7663], ["O", 0.0323, 0.8506, 0.6545], ["Ge", 0.5961, 0.23, 0.8644], ["O", 0.0799, 0.3915, 0.8688], ["O", 0.7071, 0.0145, 0.9229], ["O", 0.2983, 0.8299, 0.7608], ["O", 0.7831, 0.3078, 0.8611], ["Ge", 0.3598, 0.9399, 0.8329], ["B", 0.6195, 0.8372, 0.7233], ["Ge", 0.2151, 0.7099, 0.7893], ["O", 0.0005, 0.6187, 0.7374], ["O", 0.5181, 0.5065, 0.9672], ["O", 0.2663, 0.6862, 0.8722], ["O", 0.8886, 0.332, 0.9162], ["O", 0.322, 0.7717, 0.8199], ["Ge", 0.0874, 0.9624, 0.7239], ["O", 0.1171, 0.1008, 0.7013], ["O", 0.5487, 0.4241, 0.7454], ["O", 0.5221, 0.5201, 0.7989], ["O", 0.015, 0.4925, 0.9657], ["O", 0.7516, 0.7823, 0.66], ["O", 0.1986, 0.8946, 0.7122], ["Ge", 0.6866, 0.3832, 0.6718], ["O", 0.0231, 0.0003, 0.6114], ["O", 0.0217, 0.3833, 0.6524], ["B", 0.8065, 0.7671, 0.9024], ["Ge", 0.8688, 0.6893, 0.8531], ["O", 0.0485, 0.7012, 0.7939], ["O", 0.6458, 0.8225, 0.9657], ["O", 0.6798, 0.7985, 0.7449], ["O", 0.9009, 0.8434, 0.7247], ["O", 0.3451, 0.2495, 0.789], ["O", 0.2796, 0.3986, 0.7493], ["Ge", 0.9132, 0.6147, 0.7683], ["Ge", 0.5636, 0.8962, 0.944], ["O", 0.5618, 0.9271, 0.7279], ["Ge", 0.5094, 0.2946, 0.9301], ["O", 0.6107, 0.2936, 0.9623], ["O", 0.2084, 0.5534, 0.7786], ["O", 0.3091, 0.1431, 0.6102], ["Ge", 0.1845, 0.1849, 0.9478], ["Ge", 0.1746, 0.4978, 0.6283], ["B", 0.7377, 0.8719, 0.841], ["O", 0.747, 0.2646, 0.6625], ["O", 0.5257, 0.3255, 0.6536], ["O", 0.2525, 0.6294, 0.7193], ["O", 0.1763, 0.8446, 0.6098], ["O", 0.3157, 0.6572, 0.6093], ["O", 0.6252, 0.4836, 0.9264], ["O", 0.0746, 0.6205, 0.6822], ["O", 0.6115, 0.7903, 0.6969], ["Ge", 0.2361, 0.7151, 0.9408], ["Ge", 0.1654, 0.9812, 0.6305], ["O", 0.8721, 0.1069, 0.8789], ["O", 0.1694, 0.5187, 0.9246], ["Ge", 0.1445, 0.7124, 0.7139], ["O", 0.1679, 0.3311, 0.9666], ["O", 0.2795, 0.5621, 0.6594], ["O", 0.8298, 0.6731, 0.6102], ["Ge", 0.4824, 0.957, 0.7566], ["O", 0.2775, 0.3163, 0.6616], ["Ge", 0.8752, 0.0419, 0.9127], ["Ge", 0.1782, 0.7834, 0.8798], ["Ge", 0.4503, 0.4355, 0.6479], ["Ge", 0.1386, 0.4962, 0.6853], ["O", 0.4028, 0.2475, 0.7106], ["O", 0.0508, 0.7372, 0.8528], ["O", 0.8191, 0.5527, 0.6605], ["O", 0.5984, 0.802, 0.8521], ["O", 0.7969, 0.2403, 0.8008], ["O", 0.5474, 0.2149, 0.8998], ["Ge", 0.8528, 0.3232, 0.6317], ["Ge", 0.6855, 0.0694, 0.8122], ["O", 0.8414, 0.8344, 0.8447], ["O", 0.7809, 0.6366, 0.9638], ["O", 0.0725, 0.3656, 0.7121], ["O", 0.1863, 0.8146, 0.965], ["O", 0.8675, 0.1997, 0.9656], ["O", 0.2849, 0.0531, 0.66], ["Ge", 0.0061, 0.3475, 0.9443], ["O", 0.8126, 0.4307, 0.7758], ["O", 0.3246, 0.2464, 0.9212], ["O", 0.7188, 0.3456, 0.6109], ["O", 0.7823, 0.994, 0.8251], ["O", 0.3799, 0.5227, 0.8871], ["O", 0.281, 0.9963, 0.8083], ["O", 0.7914, 0.5592, 0.8259], ["O", 0.4108, 0.8073, 0.9226], ["Ge", 0.4189, 0.4082, 0.7697], ["O", 0.8439, 0.6755, 0.89], ["O", 0.3116, 0.9569, 0.8671], ["O", 0.5116, 0.9944, 0.9662], ["O", 0.1392, 0.0097, 0.7591], ["O", 0.1325, 0.7526, 0.9148], ["O", 0.4866, 0.5, 0.613], ["O", 0.3247, 0.6628, 0.9674], ["B", 0.5345, 0.3512, 0.7207], ["O", 0.5324, 0.5696, 0.6737], ["Ge", 0.5993, 0.4714, 0.8261], ["Ge", 0.5294, 0.8758, 0.6344], ["B", 0.7979, 0.7789, 0.7453], ["O", 0.4646, 0.1116, 0.7576], ["O", 0.8451, 0.1804, 0.6112], ["Ge", 0.8614, 0.7187, 0.6461], ["O", 0.5674, 0.9507, 0.7876], ["O", 0.3191, 0.1687, 0.9683], ["O", 0.1749, 0.3544, 0.6093], ["O", 0.6003, 0.5466, 0.8588], ["O", 0.6443, 0.8369, 0.6106], ["O", 0.9129, 0.9008, 0.9118], ["O", 0.5027, 0.9932, 0.6099], ["B", 0.8658, 0.3372, 0.7787], ["Ge", 0.3059, 0.083, 0.7759], ["O", 0.526, 0.2904, 0.8378], ["Ge", 0.2808, 0.18, 0.6822], ["Ge", 0.1429, 0.4467, 0.7464], ["O", 0.0116, 0.4964, 0.6096], ["O", 0.033, 0.0276, 0.9643], ["O", 0.043, 0.1989, 0.9248], ["O", 0.5559, 0.0653, 0.8397]]}, "definitions": "The barrier for holes is the channel's valence edge less the insulator's, and that for electrons is the insulator's conduction edge less the channel's. By our own rule, the glass's valence edge passes over one filled level for every 20 anions, which in oxides usually puts it 0.2 to 0.7 eV under the highest, and with nitrogen can put it further. Its conduction edge passes over up to as many empty levels that are spread over fewer than ten atoms.", "run_times": ["r²SCAN and HSE06 on the channel's crystal (8 atoms): 8 s on 16 vCPUs (Intel Xeon).", "melt, quench and vibrations of the glass with PET-MAD, 6 runs (116 atoms): 2,607 to 2,742 s each on 4 vCPUs (AMD EPYC).", "r²SCAN relaxation of the glass in the DFT code, 6 runs (116 atoms): 144 to 982 s each on 16 vCPUs (AMD EPYC, Intel Xeon).", "levels of the glass in the DFT code, once with HSE06 and twice with dielectric-dependent PBE0, 6 runs (116 atoms): 396 to 903 s each on 16 vCPUs (AMD EPYC, Intel Xeon).", "melt and quench of the insulator on the channel with PET-MAD, 10 runs (296 atoms): 1,348 to 2,479 s each on 16 vCPUs (AMD EPYC).", "r²SCAN relaxation of the stack in the DFT code, 10 runs (392 atoms): 309 to 595 s each on 16 vCPUs (AMD EPYC, Intel Xeon)."]}